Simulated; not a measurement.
{"formula": "K3Cr3TaSe8", "space_group": "R-3m", "property": "orbital make-up of the electronic states", "method": {"name": "r²SCAN+rVV10, with Löwdin's projections of the states", "program": "our DFT code", "known_error": "In our tests on 61 crystals, our DFT code and VASP agreed within 0.05 eV on a centre and 1 point on a share nine times in ten, but another choice of orbitals often changes a share by 10 to 60% of itself, and typically moves a centre by 0.1 eV, or by 0.3 for an early metal's d and 0.7 for a metal's p."}, "notes": ["Our DFT code projects the states on free atoms' orbitals, made orthogonal by Löwdin's method, and our own script averages over energy, so counts and shares are approximate.", "A shell's centre is the mean energy of the middle 80% of its filled states, over all its element's atoms, and its marks are the means around their 10% and 90% points. Its count includes its share of the bonds, so a formally empty shell has one too.", "Energies are from the Fermi level, and states are counted down to −17 eV. A shell may have gaps between its marks, so its centre is a mean and needn't be a level. Weight in a distant band can pull a mark far out, and the centre too.", "Densities of states are of both spins, and are converged to about 5%, except beside narrow peaks and in dips. Those at the Fermi level are averaged over about 0.1 eV, so beside a steep edge they take in its tail.", "The empty d shell of K isn't projected on, though those of Ca, Sr and Ba are. So the other atoms' figures take in part of that weight, and can read up to about a fifth higher than they would beside one of those three.", "The rest of the states lies in shells that aren't named, such as most elements' outer s, or in no orbital, as between the atoms. Most metals' empty p shells aren't projected on, so their neighbours' counts and shares take in part of that weight.", "These states are calculated without spin–orbit coupling, which would split Se 4p and Ta 5d.", "The remaining notes are on the crystal's structure and ground state.", "Without a U, r²SCAN+rVV10 can turn an insulating sulfide or selenide with moments into a metal, as r²SCAN did GaV₄S₈ in our tests, though most such metals had no gap in HSE06 either.", "r²SCAN+rVV10 can give a metal moments that are too large, or that the real one lacks, and can choose the wrong order."], "caution": "The crystal's structure or ground state is in some doubt; see the notes after the results.", "structure": {"cell": {"a": 7.521, "c": 22.559}, "sites": [["K", "9d", 0.5, 0, 0.5], ["Cr", "9e", 0.5, 0, 0], ["Ta", "3a", 0, 0, 0], ["Se", "6c", 0, 0, 0.2728], ["Se", "18h", 0.1642, 0.8358, 0.6045]], "relaxed_in": "r²SCAN+rVV10", "starting_structure": "a calculated one from the Alexandria database"}, "values": {"filled_shells": {"K 3p": {"electrons_per_atom": 6.0, "centre_eV": -15.08, "lower_mark_eV": -15.3, "upper_mark_eV": -14.7}, "Cr 3d": {"electrons_per_atom": 4.7, "centre_eV": -2.89, "lower_mark_eV": -5.2, "upper_mark_eV": -1.6}, "Ta 5d": {"electrons_per_atom": 3.6, "centre_eV": null, "lower_mark_eV": null, "upper_mark_eV": -0.3}, "Se 4p": {"electrons_per_atom": 4.8, "centre_eV": -3.54, "lower_mark_eV": -5.3, "upper_mark_eV": -1.8}}, "states_at_the_fermi_level_per_eV_per_atom": 0.16, "mean_states_per_eV_per_atom_in_ranges_from_the_fermi_level": {"−1.5 to 0 eV": 0.15, "−0.3 to 0 eV": 0.21, "0 to 0.3 eV": 0.16, "0 to 1.5 eV": 0.5}, "shares_at_the_fermi_level_percent": {"Ta 5d": 53, "Cr 3d": 21, "Se 4p": 19, "the rest": 7}, "states_at_the_fermi_level_per_eV_per_atom_of_its_element": {"Cr 3d": 0.17, "Ta 5d": 1.3, "Se 4p": 0.057}}, "ground_state": {"method": "r²SCAN+rVV10", "program": "our DFT code", "energy_above_hull_meV_per_atom": 42, "magnetic_order": "ferromagnetic", "kind_of_order_is_decided_in_this_method": false}, "notes_on_the_results": {"notes": ["Part of Ta 5d lies far down, among the s bands, which pull its lower mark down to −9.3 eV, and can pull its centre too, which comes out at −3.75 eV, so neither is given as a value.", "Within 1.5 eV of the Fermi level the density of states, per eV and atom and averaged over about 0.1 eV, is highest (0.85) at +1.10 eV. It stays above half of that from +0.48 to +1.48 eV. Unaveraged, it is under 0.002, as in a gap or a very light band, from about −0.91 to −0.36 eV.", "The remaining notes are on the crystal's structure and ground state.", "The magnetic order is undecided, since the lowest states are too close to rank with confidence.", "The Ta ions lie on a symmetry axis and, by a rough count from the net moment, may have their d level partly filled, and no run started from a Jahn–Teller distortion that alternates from ion to ion. So r²SCAN+rVV10 could have missed a gap that needs such a distortion, or an order of the orbitals or charges.", "The ground state's Fermi level lies about 0.3 eV above a gap of about 0.6 eV, with 1 electron between them for every 15 atoms."]}, "run_times": {"this_property": ["Our DFT code, r²SCAN+rVV10 single point with density of states (15 atoms, 6×6×6 k-mesh, 11×11×11 k-mesh for the density of states, spin-polarised): 2.3 min on 16 vCPUs (Intel Xeon)."]}}